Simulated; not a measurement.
{"series": "Al(N(CH3)2)F* → AlF* + N(CH3)2*, on the clean faces of conductors", "what_changes": "the face", "about": "These values are gathered from the members' own records, and the series may have further members that aren't given here. A pair of members is compared in the methods that have both. The methods disagree on it if two put it in opposite orders, each by more than any stated margin, and it's otherwise too close to tell if one is within that margin. Signs are counted likewise. A percentage is null where the mean size is within the margin. Agreement between methods doesn't show that they're right.", "quantities": [{"quantity": "the reaction's energy, in eV", "methods_and_checks": ["Plane-wave PAW DFT. rev-vdW-DF2 made the structures and vibrations, from starts that learned potentials proposed, and r²SCAN+rVV10, optB88-vdW and RPBE are single points on those structures. optB88-vdW is close kin to rev-vdW-DF2, so their agreement shows little, and RPBE has no dispersion, so it binds large fragments too weakly. A star marks what is adsorbed. Each fragment is alone in its cell on a clean face, where a film that grows is crowded and rough. Energies are electronic, with no zero-point energy unless they say so. Against 9 binding energies of H, O and small molecules on Ru, Rh and Ir, derived from measurements, the mean absolute error was 0.33 eV (29% of the mean size) in rev-vdW-DF2, 0.49 (43%) in r²SCAN+rVV10, 0.33 (29%) in optB88-vdW and 0.29 (25%) in RPBE. In rev-vdW-DF2, all of them were too strong. RPBE's error is mostly that of NH₃ and two alkanes, which it binds too weakly or not at all. In rev-vdW-DF2, 7 differences between them of over 0.2 eV (0.61 on average) were 25% off, and 100% had the right sign. So rev-vdW-DF2 missed our pass mark (0.2 eV and 25%, with differences under 50% off and 85% right in sign). Trends between faces are barely tested. No measured case had a halogen, a precursor or a large ligand, or was on Mo or a compound. In all 26 whole reactions that were checked against tabulated enthalpies (of metal halides, carbonyls and RuO₄), all four methods put the way from the gaseous precursor to the film too far uphill, by a mean 1.6 to 1.9 eV a molecule (47% to 57% of the mean size). Their spread doesn't show this error, and how it's shared among the steps is unknown."], "members": [{"member": "Al₃Ta(110)", "rev-vdW-DF2": 0.65, "r²SCAN+rVV10": 0.81, "optB88-vdW": 0.67, "RPBE": 0.5}, {"member": "Al₃Ti(110)", "rev-vdW-DF2": 0.42, "r²SCAN+rVV10": 0.46, "optB88-vdW": 0.44, "RPBE": 0.4}, {"member": "CoAl(110)", "rev-vdW-DF2": 0.15, "r²SCAN+rVV10": -0.05, "optB88-vdW": 0.25, "RPBE": 0.35}, {"member": "D0₂₃-ZrAl₃(110)", "rev-vdW-DF2": 0.16, "r²SCAN+rVV10": 0.1, "optB88-vdW": 0.2, "RPBE": 0.08}, {"member": "IrAl(110)", "rev-vdW-DF2": 0.47, "r²SCAN+rVV10": 0.39, "optB88-vdW": 0.58, "RPBE": 0.6}, {"member": "NiAl(100)", "rev-vdW-DF2": -0.14, "r²SCAN+rVV10": -0.11, "optB88-vdW": -0.14, "RPBE": -0.26}, {"member": "NiAl(110)", "rev-vdW-DF2": 0.87, "r²SCAN+rVV10": 0.94, "optB88-vdW": 0.88, "RPBE": 0.91}, {"member": "Ni₂Al₃(10-11)", "rev-vdW-DF2": -0.21, "r²SCAN+rVV10": -0.11, "optB88-vdW": -0.19, "RPBE": -0.43}, {"member": "RhAl(110)", "rev-vdW-DF2": 0.43, "r²SCAN+rVV10": 0.38, "optB88-vdW": 0.52, "RPBE": 0.56}, {"member": "RuAl(100)", "rev-vdW-DF2": 0.75, "r²SCAN+rVV10": 1.01, "optB88-vdW": 0.74, "RPBE": 0.6}, {"member": "RuAl(110)", "rev-vdW-DF2": 0.25, "r²SCAN+rVV10": 0.26, "optB88-vdW": 0.3, "RPBE": 0.41}, {"member": "γ-TiAl(110)", "rev-vdW-DF2": 0.41, "r²SCAN+rVV10": 0.48, "optB88-vdW": 0.43, "RPBE": 0.45}], "agreement": {"margin": 0.05, "all methods but RPBE": {"on_each_member's_sign": {"agree": 11, "disagree": 0, "too_close_to_tell": 1}, "on_each_pair's_order": {"agree": 56, "disagree": 5, "too_close_to_tell": 5}}, "all methods": {"on_each_member's_sign": {"agree": 11, "disagree": 0, "too_close_to_tell": 1}, "on_each_pair's_order": {"agree": 48, "disagree": 8, "too_close_to_tell": 10}}, "r²SCAN+rVV10 against rev-vdW-DF2": {"on_each_member's_sign": {"agree": 11, "disagree": 0, "too_close_to_tell": 1}, "on_each_pair's_order": {"agree": 57, "disagree": 2, "too_close_to_tell": 7}, "mean_difference": 0.0292, "mean_absolute_difference_as_percent_of_the_mean_size": 23.0, "mean_absolute_difference_in_changes_between_members_as_percent_of_their_mean_size": 35.8}, "optB88-vdW against rev-vdW-DF2": {"on_each_member's_sign": {"agree": 12, "disagree": 0}, "on_each_pair's_order": {"agree": 58, "disagree": 0, "too_close_to_tell": 8}, "mean_difference": 0.0392, "mean_absolute_difference_as_percent_of_the_mean_size": 10.0, "mean_absolute_difference_in_changes_between_members_as_percent_of_their_mean_size": 11.7}, "RPBE against rev-vdW-DF2": {"on_each_member's_sign": {"agree": 12, "disagree": 0}, "on_each_pair's_order": {"agree": 52, "disagree": 2, "too_close_to_tell": 12}, "mean_difference": -0.00333, "mean_absolute_difference_as_percent_of_the_mean_size": 29.3, "mean_absolute_difference_in_changes_between_members_as_percent_of_their_mean_size": 43.3}}}, {"quantity": "the barrier, as the rise from the reactants to the highest of them, the top and the products, in eV", "methods_and_checks": ["Plane-wave PAW DFT. rev-vdW-DF2 made the structures and vibrations, from starts that learned potentials proposed, and r²SCAN+rVV10, optB88-vdW and RPBE are single points on those structures. optB88-vdW is close kin to rev-vdW-DF2, so their agreement shows little, and RPBE has no dispersion, so it binds large fragments too weakly. A star marks what is adsorbed. Each fragment is alone in its cell on a clean face, where a film that grows is crowded and rough. Energies are electronic, with no zero-point energy unless they say so. Against 15 barriers of small molecules on Ru, Rh, Ir and NiAl, derived from measurements (three are those of functionals that match molecular beams, one of them RPBE), the mean absolute error was 0.41 eV (46% of the mean size) in rev-vdW-DF2, 0.50 (55%) in r²SCAN+rVV10, 0.35 (39%) in optB88-vdW and 0.16 (18%) in RPBE. On average rev-vdW-DF2 put the 7 from the gas 0.56 eV (77%) too low, the 5 splittings on the surface 0.29 eV (31%) too low and the 3 recombinations 0.28 eV (22%) too high. In rev-vdW-DF2, 29 differences between them of over 0.2 eV (0.87 on average) were 58% off, and 86% had the right sign. So rev-vdW-DF2 missed our pass mark (0.2 eV and 25%, with differences under 50% off and 85% right in sign). RPBE met it. Trends between faces are barely tested. No measured case had a halogen, a precursor or a large ligand, or was on Mo or a silicide. In all 26 whole reactions that were checked against tabulated enthalpies (of metal halides, carbonyls and RuO₄), all four methods put the way from the gaseous precursor to the film too far uphill, by a mean 1.6 to 1.9 eV a molecule (47% to 57% of the mean size). Their spread doesn't show this error, and how it's shared among the steps is unknown."], "members": [{"member": "Al₃Ta(110)", "rev-vdW-DF2": 1.11, "r²SCAN+rVV10": 1.21, "optB88-vdW": 1.12, "RPBE": 1.08}, {"member": "Al₃Ti(110)", "rev-vdW-DF2": 0.94, "r²SCAN+rVV10": 1.02, "optB88-vdW": 0.95, "RPBE": 0.9}, {"member": "CoAl(110)", "rev-vdW-DF2": 0.52, "r²SCAN+rVV10": 0.36, "optB88-vdW": 0.59, "RPBE": 0.7}, {"member": "D0₂₃-ZrAl₃(110)", "rev-vdW-DF2": 0.88, "r²SCAN+rVV10": 0.95, "optB88-vdW": 0.89, "RPBE": 0.78}, {"member": "IrAl(110)", "rev-vdW-DF2": 0.78, "r²SCAN+rVV10": 0.71, "optB88-vdW": 0.86, "RPBE": 0.92}, {"member": "NiAl(100)", "rev-vdW-DF2": 0.85, "r²SCAN+rVV10": 1.03, "optB88-vdW": 0.81, "RPBE": 0.78}, {"member": "NiAl(110)", "rev-vdW-DF2": 1.06, "r²SCAN+rVV10": 1.06, "optB88-vdW": 1.1, "RPBE": 1.16}, {"member": "Ni₂Al₃(10-11)", "rev-vdW-DF2": 0.79, "r²SCAN+rVV10": 0.89, "optB88-vdW": 0.77, "RPBE": 0.75}, {"member": "RhAl(110)", "rev-vdW-DF2": 0.65, "r²SCAN+rVV10": 0.59, "optB88-vdW": 0.71, "RPBE": 0.8}, {"member": "RuAl(100)", "rev-vdW-DF2": 1.1, "r²SCAN+rVV10": 1.3, "optB88-vdW": 1.09, "RPBE": 1.0}, {"member": "RuAl(110)", "rev-vdW-DF2": 0.45, "r²SCAN+rVV10": 0.42, "optB88-vdW": 0.48, "RPBE": 0.64}, {"member": "γ-TiAl(110)", "rev-vdW-DF2": 0.89, "r²SCAN+rVV10": 0.99, "optB88-vdW": 0.89, "RPBE": 0.84}], "agreement": {"margin": 0.05, "all methods but RPBE": {"on_each_member's_sign": {"agree": 12, "disagree": 0}, "on_each_pair's_order": {"agree": 50, "disagree": 3, "too_close_to_tell": 13}}, "all methods": {"on_each_member's_sign": {"agree": 12, "disagree": 0}, "on_each_pair's_order": {"agree": 43, "disagree": 9, "too_close_to_tell": 14}}, "r²SCAN+rVV10 against rev-vdW-DF2": {"on_each_member's_sign": {"agree": 12, "disagree": 0}, "on_each_pair's_order": {"agree": 54, "disagree": 1, "too_close_to_tell": 11}, "mean_difference": 0.0425, "mean_absolute_difference_as_percent_of_the_mean_size": 11.5, "mean_absolute_difference_in_changes_between_members_as_percent_of_their_mean_size": 50.3}, "optB88-vdW against rev-vdW-DF2": {"on_each_member's_sign": {"agree": 12, "disagree": 0}, "on_each_pair's_order": {"agree": 54, "disagree": 0, "too_close_to_tell": 12}, "mean_difference": 0.02, "mean_absolute_difference_as_percent_of_the_mean_size": 3.8, "mean_absolute_difference_in_changes_between_members_as_percent_of_their_mean_size": 17.5}, "RPBE against rev-vdW-DF2": {"on_each_member's_sign": {"agree": 12, "disagree": 0}, "on_each_pair's_order": {"agree": 47, "disagree": 3, "too_close_to_tell": 16}, "mean_difference": 0.0275, "mean_absolute_difference_as_percent_of_the_mean_size": 11.9, "mean_absolute_difference_in_changes_between_members_as_percent_of_their_mean_size": 52.4}}}]}